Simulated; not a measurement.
{"formula": "PbSe", "space_group": "Fm-3m", "property": "orbital make-up of the electronic states", "method": {"name": "r²SCAN+rVV10, with Löwdin's projections of the states", "program": "our DFT code", "known_error": "In our tests on 61 crystals, our DFT code and VASP agreed within 0.05 eV on a centre and 1 point on a share nine times in ten, but another choice of orbitals often changes a share by 10 to 60% of itself, and typically moves a centre by 0.1 eV, or by 0.3 for an early metal's d and 0.7 for a metal's p."}, "notes": ["Our DFT code projects the states on free atoms' orbitals, made orthogonal by Löwdin's method, and our own script averages over energy, so counts and shares are approximate.", "A shell's centre is the mean energy of the middle 80% of its filled states, over all its element's atoms, and its marks are the means around their 10% and 90% points. Its count includes its share of the bonds, so a formally empty shell has one too.", "Energies are from the valence-band top, and states are counted down to −17 eV. A shell may have gaps between its marks, so its centre is a mean and needn't be a level. Weight in a distant band can pull a mark far out, and the centre too.", "The shares of the highest filled and the lowest empty state are means over any states that are degenerate with them. Those within 0.3 eV can differ, since a flatter band nearby can outweigh that state.", "The rest of the states lies in shells that aren't named, such as most elements' outer s, or in no orbital, as between the atoms.", "These states are calculated without spin–orbit coupling, which would split Pb 6p and Se 4p, and could mix or swap the make-up of the band edges.", "The remaining notes are on the crystal's structure and ground state.", "Without spin–orbit coupling, the gap in r²SCAN+rVV10 of a compound of Pb, Bi or Po can be far wider than the real one, as it is in PbTe and Bi₂Te₃.", "With spin–orbit coupling a gap in r²SCAN+rVV10 is usually too narrow, so it needn't be nearer the real one than the gap without."], "caution": "The crystal's structure or ground state is in some doubt; see the notes after the results.", "structure": {"cell": {"a": 6.14}, "sites": [["Pb", "4a", 0, 0, 0], ["Se", "4b", 0.5, 0.5, 0.5]], "relaxed_in": "r²SCAN+rVV10", "starting_structure": "a calculated one from the Open Quantum Materials Database"}, "values": {"filled_shells": {"Pb 6s": {"electrons_per_atom": 1.9, "centre_eV": -7.59, "lower_mark_eV": -9.6, "upper_mark_eV": -1.7}, "Pb 6p": {"electrons_per_atom": 1.6, "centre_eV": null, "lower_mark_eV": null, "upper_mark_eV": -1.6}, "Se 4p": {"electrons_per_atom": 4.6, "centre_eV": -2.5, "lower_mark_eV": -5.6, "upper_mark_eV": -1.0}}, "shares_within_0.3_eV_of_the_valence_band_top_percent": {"Se 4p": 64, "Pb 6s": 24, "Pb 6p": 9, "the rest": 3}, "shares_within_0.3_eV_of_the_conduction_band_bottom_percent": {"Pb 6p": 71, "Se 4p": 7, "Pb 6s": 1, "the rest": 21}, "shares_of_the_highest_filled_state_percent": {"Se 4p": 70, "Pb 6s": 28, "the rest": 2}, "shares_of_the_lowest_empty_state_percent": {"Pb 6p": 76, "the rest": 24}}, "ground_state": {"method": "r²SCAN+rVV10", "program": "our DFT code", "energy_above_hull_meV_per_atom": 0, "magnetic_order": "none"}, "notes_on_the_results": {"notes": ["Part of Pb 6p lies far down, among the s bands, which pull its lower mark down to −12.6 eV, and can pull its centre too, which comes out at −4.04 eV, so neither is given as a value.", "The remaining notes are on the crystal's structure and ground state.", "The crystal's relaxation moved far from the starting structure.", "The crystal's relaxation began in space group I4/mmm with 6 atoms in the primitive cell, and ended within 0.03 Å of the higher symmetry of space group Fm-3m.", "An estimate puts this formula's other structure higher. It rests on a stored DFT result in our DFT code's r²SCAN+rVV10."]}, "run_times": {"this_property": ["Our DFT code, r²SCAN+rVV10 single point with density of states (2 atoms, 8×8×8 k-mesh, 16×16×16 k-mesh for the density of states): 6 s on 4 vCPUs (AMD EPYC)."]}}